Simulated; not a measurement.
{"material": "CuAu(101) on B-ended TiB₂(0001) (aluminium diboride structure)", "family": "metal films on borides", "design": {"metal": "CuAu(101)", "substrate": "TiB2(0001):B"}, "interface": "CuAu(101) on B-ended TiB₂(0001) (aluminium diboride structure)", "metal_structure": "L1₀", "model": "A clean film on a clean face, at 0 K. It is strained to a common cell with at least six of its atoms to a layer, and never to a smaller one or a multiple of that, even where the two lattices match, so it usually meets the face at many different sites. The work of adhesion is the work to part them, or twice the metal's surface energy if that is less. The contact angle follows from it by the Young–Dupré equation.", "method": "r²SCAN+rVV10 with PAW at 450 eV, in the DFT code. The learned potential PET-MAD searched for the face's reconstruction and the film's placing, and DFT relaxed the lowest that it found, with the ceramic's lower half held and the film's outer layers rigid. There is no dipole correction. Each material's crystal and surface energy, and an insulator's band edges, were calculated once beforehand, and aren't among this design's timed runs.", "check_against_measurements": {"summary": "The work of adhesion was compared with published wetting, mostly read at second hand (Samsonov 1973, Passerone 2006 and 2007, and others). Nearly all is of liquid drops, whose works were divided by 0.78, the median ratio of the liquids' measured tensions to the calculated surface energies. On 18 pairs, changes were 1.21 J/m² off, against 1.36 for predicting none. All 18 were calculated to wet fully, though 13 were measured at over 90°, perhaps on oxidised faces. Each value is then twice the metal's surface energy, whatever the substrate. With one disputed pair, Cu on TiB₂, the method is no better than predicting no change. The height is unchecked. Those pairs are all on TiB₂, ZrB₂ and HfB₂, so the other borides are unchecked, as are films of Sb, Bi and compounds.", "properties": {"work of adhesion": {"bar": "missed, with an error in a change of 1.21 J/m² where at most 0.45 was allowed, and 55% of signs right where 80% were needed", "least_change_taken_as_resolved": "1.3 J/m²"}}}, "known_limit": "The work to part is the strained film's, while the metal's surface energy is the unstrained one. The contact angle, the cap on the work of adhesion and any interface energy therefore mix the two, and may be biased where the strain changes the film's area by over 5%, as it does in this cell. The size of that bias wasn't calculated.", "warnings": ["The film is perfectly ordered, and none of its elements is let gather at a face. Its contact angle is only formal."], "work_of_adhesion_J_per_m2": 2.81, "work_to_part_J_per_m2": 3.19, "work_to_part_before_sides_relax_J_per_m2": 3.52, "work_to_part_by_PET_MAD_J_per_m2": 2.15, "given_back_as_sides_relax_J_per_m2": {"film": 0.25, "ceramic": 0.09}, "contact_angle_degrees": 0, "metal_surface_energy_J_per_m2": 1.41, "ceramic_surface_energy_mean_of_both_faces_J_per_m2": 4.68, "first_layer_above_highest_ceramic_atom_angstrom": 2.04, "first_layer_to_nearest_ceramic_atom": {"Au–Ti": {"least_angstrom": 4.0, "mean_angstrom": 4.09, "film_atoms": 8, "film_atoms_near_the_least": 8, "near_means_within_angstrom": 0.35}, "Au–B": {"least_angstrom": 2.33, "mean_angstrom": 2.46, "film_atoms": 8, "film_atoms_near_the_least": 8, "near_means_within_angstrom": 0.35}, "Cu–Ti": {"least_angstrom": 2.95, "mean_angstrom": 3.56, "film_atoms": 8, "film_atoms_near_the_least": 2, "near_means_within_angstrom": 0.35}, "Cu–B": {"least_angstrom": 2.04, "mean_angstrom": 2.11, "film_atoms": 8, "film_atoms_near_the_least": 8, "near_means_within_angstrom": 0.35}}, "in_the_top_angstrom_of_a_cell_of_the_bare_face": "2 B", "area_angstrom2": 94.9, "film_principal_strains": [-0.0294, -0.0527], "angle_as_laid_between_film_shortest_in_plane_bond_and_face_shortest_repeat_degrees": 10.9, "k_mesh": [3, 3, 1], "crystals": ["CuAu is indexed in P4/mmm, with a = 2.845 Å, c = 3.533 Å, as DFT relaxed it. It started from the Crystallography Open Database's entry 9004223, which PET-MAD relaxed first."], "structure_relaxed_by_PET_MAD": {"cell_angstrom": [[-9.068, 0.0, 0.0], [3.023, -10.47, 0.0], [0.0, 0.0, 28.03]], "elements": ["Ti", "Ti", "Ti", "Ti", "Ti", "Ti", "Ti", "Ti", "Ti", "Ti", "Ti", "Ti", "B", "B", "B", "B", "B", "B", "B", "B", "B", "B", "B", "B", "B", "B", "B", "B", "B", "B", "B", "B", "B", "B", "B", "B", "Ti", "Ti", "Ti", "Ti", "Ti", "Ti", "Ti", "Ti", "Ti", "Ti", "Ti", "Ti", "B", "B", "B", "B", "B", "B", "B", "B", "B", "B", "B", "B", "B", "B", "B", "B", "B", "B", "B", "B", "B", "B", "B", "B", "Ti", "Ti", "Ti", "Ti", "Ti", "Ti", "Ti", "Ti", "Ti", "Ti", "Ti", "Ti", "B", "B", "B", "B", "B", "B", "B", "B", "B", "B", "B", "B", "B", "B", "B", "B", "B", "B", "B", "B", "B", "B", "B", "B", "Cu", "Cu", "Cu", "Cu", "Cu", "Cu", "Cu", "Cu", "Au", "Au", "Au", "Au", "Au", "Au", "Au", "Au", "Cu", "Cu", "Cu", "Cu", "Cu", "Cu", "Cu", "Cu", "Au", "Au", "Au", "Au", "Au", "Au", "Au", "Au", "Cu", "Cu", "Cu", "Cu", "Cu", "Cu", "Cu", "Cu", "Au", "Au", "Au", "Au", "Au", "Au", "Au", "Au", "Cu", "Cu", "Cu", "Cu", "Cu", "Cu", "Cu", "Cu", "Au", "Au", "Au", "Au", "Au", "Au", "Au", "Au"], "positions_angstrom": [[-4.534, -7.853, 5.5], [-6.045, -5.235, 5.5], [-7.556, -2.617, 5.5], [-1.511, -7.853, 5.5], [-3.022, -5.235, 5.5], [-4.534, -2.617, 5.5], [-3.022, -10.47, 5.5], [1.512, -7.853, 5.5], [0.0, -5.235, 5.5], [-1.511, -2.617, 5.5], [0.0, -10.47, 5.5], [-6.045, -10.47, 5.5], [-4.534, -6.108, 7.03], [-6.045, -3.49, 7.03], [-7.556, -0.872, 7.03], [-1.511, -6.108, 7.03], [-3.022, -3.49, 7.03], [-4.534, -0.872, 7.03], [-3.022, -8.725, 7.03], [1.511, -6.108, 7.03], [0.0, -3.49, 7.03], [-1.511, -0.872, 7.03], [0.0, -8.725, 7.03], [-6.045, -8.725, 7.03], [-3.022, -6.98, 7.03], [-4.534, -4.363, 7.03], [-6.045, -1.745, 7.03], [0.0, -6.98, 7.03], [-1.511, -4.363, 7.03], [-3.022, -1.745, 7.03], [-1.511, -9.598, 7.03], [-6.045, -6.98, 7.03], [-7.556, -4.363, 7.03], [0.0, -1.745, 7.03], [1.511, -9.598, 7.03], [-4.534, -9.598, 7.03], [-4.534, -7.853, 8.648], [-6.045, -5.235, 8.648], [-7.556, -2.618, 8.648], [-1.511, -7.853, 8.648], [-3.022, -5.235, 8.648], [-4.534, -2.618, 8.648], [-6.045, 0.0, 8.648], [1.511, -7.853, 8.648], [-0.0, -5.235, 8.648], [-1.511, -2.618, 8.648], [-3.022, 0.0, 8.648], [0.0, 0.0, 8.648], [-4.532, -6.11, 10.254], [-6.044, -3.49, 10.251], [-7.555, -0.873, 10.261], [-1.51, -6.109, 10.262], [-3.02, -3.491, 10.261], [-4.529, -0.873, 10.263], [-3.019, -8.728, 10.262], [1.51, -6.109, 10.256], [-0.002, -3.491, 10.26], [-1.511, -0.874, 10.263], [0.002, -8.726, 10.261], [-6.045, -8.728, 10.263], [-3.019, -6.982, 10.254], [-4.532, -4.362, 10.26], [-6.044, -1.745, 10.261], [0.001, -6.98, 10.263], [-1.511, -4.363, 10.262], [-3.02, -1.746, 10.262], [-1.507, -9.599, 10.26], [-6.045, -6.981, 10.251], [-7.558, -4.362, 10.261], [-0.002, -1.745, 10.264], [1.511, -9.599, 10.26], [-4.532, -9.599, 10.251], [-4.528, -7.856, 11.867], [-6.048, -5.236, 11.866], [-7.565, -2.618, 11.878], [-1.518, -7.857, 11.891], [-3.033, -5.25, 11.884], [-4.538, -2.618, 11.889], [-6.032, 0.001, 11.881], [1.522, -7.844, 11.888], [0.011, -5.231, 11.89], [-1.506, -2.625, 11.913], [-3.021, 0.003, 11.909], [0.006, -0.002, 11.888], [-4.547, -6.116, 13.436], [-6.053, -3.483, 13.37], [-7.539, -0.868, 13.447], [-1.517, -6.123, 13.437], [-3.063, -3.526, 13.408], [-4.545, -0.885, 13.464], [-3.039, -8.73, 13.49], [1.529, -6.105, 13.431], [0.005, -3.504, 13.458], [-1.482, -0.877, 13.434], [0.015, -8.696, 13.422], [-6.014, -8.721, 13.492], [-3.034, -6.988, 13.427], [-4.568, -4.372, 13.473], [-6.056, -1.748, 13.454], [0.011, -6.967, 13.454], [-1.524, -4.399, 13.433], [-3.038, -1.762, 13.43], [-1.515, -9.588, 13.465], [-6.033, -6.976, 13.407], [-7.539, -4.359, 13.491], [0.022, -1.742, 13.472], [1.55, -9.574, 13.422], [-4.525, -9.605, 13.372], [-6.106, -3.881, 15.379], [-7.897, -13.27, 14.929], [-5.358, -6.641, 15.388], [-10.284, -5.329, 15.395], [-4.603, -9.326, 15.403], [-9.495, -7.866, 15.37], [-3.835, -11.827, 15.424], [-8.882, -10.416, 14.809], [-7.763, -5.977, 15.764], [-12.765, -4.574, 15.784], [-7.04, -8.664, 15.794], [-12.001, -7.239, 15.755], [-6.451, -11.305, 15.825], [-11.174, -9.816, 15.854], [-5.548, -13.856, 15.821], [-10.297, -12.38, 15.854], [-8.164, -4.65, 18.111], [-10.055, -13.795, 18.111], [-7.406, -7.258, 18.085], [-12.319, -5.944, 18.082], [-6.645, -9.883, 18.112], [-11.57, -8.543, 18.119], [-5.886, -12.51, 18.116], [-10.816, -11.168, 18.133], [-5.699, -5.284, 17.821], [-10.621, -3.981, 17.796], [-4.944, -7.902, 17.821], [-9.852, -6.596, 17.795], [-4.19, -10.52, 17.819], [-9.085, -9.212, 17.826], [-3.424, -13.136, 17.807], [-8.334, -11.83, 17.918], [-5.56, -3.836, 20.314], [-7.45, -12.997, 20.314], [-4.805, -6.453, 20.314], [-9.716, -5.144, 20.314], [-4.049, -9.071, 20.314], [-8.961, -7.762, 20.314], [-3.294, -11.688, 20.314], [-8.205, -10.38, 20.314], [-7.261, -5.799, 20.314], [-12.172, -4.49, 20.314], [-6.505, -8.416, 20.314], [-11.417, -7.108, 20.314], [-5.749, -11.034, 20.314], [-10.661, -9.725, 20.314], [-4.994, -13.652, 20.314], [-9.905, -12.343, 20.314], [-7.196, -4.35, 22.53], [-9.085, -13.512, 22.53], [-6.44, -6.968, 22.53], [-11.352, -5.659, 22.53], [-5.684, -9.586, 22.53], [-10.596, -8.277, 22.53], [-4.929, -12.203, 22.53], [-9.84, -10.894, 22.53], [-4.74, -5.005, 22.53], [-9.652, -3.696, 22.53], [-3.984, -7.623, 22.53], [-8.896, -6.314, 22.53], [-3.229, -10.24, 22.53], [-8.14, -8.931, 22.53], [-2.473, -12.858, 22.53], [-7.385, -11.549, 22.53]]}, "structure_relaxed_by_DFT": {"cell_angstrom": [[-9.068, 0.0, 0.0], [3.023, -10.47, 0.0], [0.0, 0.0, 28.03]], "elements": ["Ti", "Ti", "Ti", "Ti", "Ti", "Ti", "Ti", "Ti", "Ti", "Ti", "Ti", "Ti", "B", "B", "B", "B", "B", "B", "B", "B", "B", "B", "B", "B", "B", "B", "B", "B", "B", "B", "B", "B", "B", "B", "B", "B", "Ti", "Ti", "Ti", "Ti", "Ti", "Ti", "Ti", "Ti", "Ti", "Ti", "Ti", "Ti", "B", "B", "B", "B", "B", "B", "B", "B", "B", "B", "B", "B", "B", "B", "B", "B", "B", "B", "B", "B", "B", "B", "B", "B", "Ti", "Ti", "Ti", "Ti", "Ti", "Ti", "Ti", "Ti", "Ti", "Ti", "Ti", "Ti", "B", "B", "B", "B", "B", "B", "B", "B", "B", "B", "B", "B", "B", "B", "B", "B", "B", "B", "B", "B", "B", "B", "B", "B", "Cu", "Cu", "Cu", "Cu", "Cu", "Cu", "Cu", "Cu", "Au", "Au", "Au", "Au", "Au", "Au", "Au", "Au", "Cu", "Cu", "Cu", "Cu", "Cu", "Cu", "Cu", "Cu", "Au", "Au", "Au", "Au", "Au", "Au", "Au", "Au", "Cu", "Cu", "Cu", "Cu", "Cu", "Cu", "Cu", "Cu", "Au", "Au", "Au", "Au", "Au", "Au", "Au", "Au", "Cu", "Cu", "Cu", "Cu", "Cu", "Cu", "Cu", "Cu", "Au", "Au", "Au", "Au", "Au", "Au", "Au", "Au"], "positions_angstrom": [[-4.534, -7.853, 5.5], [-6.045, -5.235, 5.5], [-7.556, -2.617, 5.5], [-1.511, -7.853, 5.5], [-3.022, -5.235, 5.5], [-4.534, -2.617, 5.5], [-3.022, -10.47, 5.5], [1.512, -7.853, 5.5], [0.0, -5.235, 5.5], [-1.511, -2.617, 5.5], [0.0, -10.47, 5.5], [-6.045, -10.47, 5.5], [-4.534, -6.108, 7.03], [-6.045, -3.49, 7.03], [-7.556, -0.872, 7.03], [-1.511, -6.108, 7.03], [-3.022, -3.49, 7.03], [-4.534, -0.872, 7.03], [-3.022, -8.725, 7.03], [1.511, -6.108, 7.03], [0.0, -3.49, 7.03], [-1.511, -0.872, 7.03], [0.0, -8.725, 7.03], [-6.045, -8.725, 7.03], [-3.022, -6.98, 7.03], [-4.534, -4.363, 7.03], [-6.045, -1.745, 7.03], [0.0, -6.98, 7.03], [-1.511, -4.363, 7.03], [-3.022, -1.745, 7.03], [-1.511, -9.598, 7.03], [-6.045, -6.98, 7.03], [-7.556, -4.363, 7.03], [0.0, -1.745, 7.03], [1.511, -9.598, 7.03], [-4.534, -9.598, 7.03], [-4.534, -7.853, 8.648], [-6.045, -5.235, 8.648], [-7.556, -2.618, 8.648], [-1.511, -7.853, 8.648], [-3.022, -5.235, 8.648], [-4.534, -2.618, 8.648], [-6.045, 0.0, 8.648], [1.511, -7.853, 8.648], [0.0, -5.235, 8.648], [-1.511, -2.618, 8.648], [-3.022, 0.0, 8.648], [0.0, 0.0, 8.648], [-4.535, -6.111, 10.25], [-6.048, -3.49, 10.25], [-7.558, -0.873, 10.251], [-1.512, -6.11, 10.254], [-3.024, -3.493, 10.251], [-4.535, -0.874, 10.253], [-3.023, -8.728, 10.254], [1.508, -6.109, 10.257], [-0.004, -3.492, 10.256], [-1.513, -0.874, 10.253], [-0.001, -8.726, 10.253], [-6.046, -8.727, 10.254], [-3.022, -6.982, 10.256], [-4.536, -4.364, 10.255], [-6.048, -1.747, 10.251], [-0.003, -6.981, 10.255], [-1.513, -4.365, 10.254], [-3.024, -1.747, 10.252], [-1.511, -9.598, 10.254], [-6.048, -6.98, 10.25], [-7.56, -4.362, 10.254], [-0.002, -1.746, 10.254], [1.509, -9.598, 10.253], [-4.535, -9.6, 10.249], [-4.537, -7.86, 11.852], [-6.05, -5.235, 11.853], [-7.566, -2.615, 11.861], [-1.515, -7.856, 11.869], [-3.029, -5.246, 11.863], [-4.54, -2.62, 11.861], [-6.042, -0.006, 11.858], [1.51, -7.849, 11.864], [-0.001, -5.237, 11.868], [-1.516, -2.625, 11.866], [-3.025, 0.002, 11.863], [-0.004, -0.003, 11.864], [-4.551, -6.118, 13.405], [-6.054, -3.483, 13.356], [-7.55, -0.872, 13.426], [-1.52, -6.12, 13.417], [-3.061, -3.519, 13.39], [-4.544, -0.883, 13.436], [-3.041, -8.738, 13.466], [1.517, -6.102, 13.439], [-0.003, -3.497, 13.459], [-1.5, -0.879, 13.412], [0.006, -8.708, 13.403], [-6.026, -8.727, 13.466], [-3.034, -6.994, 13.437], [-4.565, -4.37, 13.459], [-6.059, -1.744, 13.426], [0.004, -6.973, 13.434], [-1.527, -4.391, 13.408], [-3.044, -1.756, 13.397], [-1.52, -9.598, 13.453], [-6.04, -6.98, 13.386], [-7.547, -4.353, 13.468], [0.003, -1.74, 13.45], [1.536, -9.582, 13.412], [-4.535, -9.605, 13.351], [-6.116, -3.921, 15.357], [-7.867, -13.216, 14.866], [-5.354, -6.601, 15.361], [-10.276, -5.317, 15.365], [-4.593, -9.295, 15.37], [-9.503, -7.867, 15.349], [-3.83, -11.833, 15.395], [-8.885, -10.429, 14.811], [-7.776, -5.981, 15.758], [-12.753, -4.549, 15.745], [-7.035, -8.654, 15.751], [-12.003, -7.22, 15.754], [-6.43, -11.291, 15.808], [-11.178, -9.807, 15.822], [-5.557, -13.853, 15.815], [-10.321, -12.376, 15.815], [-8.199, -4.665, 18.082], [-10.088, -13.805, 18.081], [-7.438, -7.269, 18.056], [-12.356, -5.954, 18.054], [-6.685, -9.889, 18.082], [-11.607, -8.562, 18.087], [-5.921, -12.529, 18.094], [-10.857, -11.173, 18.099], [-5.722, -5.295, 17.769], [-10.656, -3.995, 17.741], [-4.979, -7.919, 17.761], [-9.884, -6.609, 17.748], [-4.232, -10.539, 17.741], [-9.112, -9.218, 17.767], [-3.449, -13.149, 17.748], [-8.364, -11.84, 17.86], [-5.528, -3.816, 20.251], [-7.417, -12.978, 20.251], [-4.772, -6.434, 20.251], [-9.684, -5.125, 20.251], [-4.017, -9.052, 20.251], [-8.928, -7.743, 20.251], [-3.261, -11.669, 20.251], [-8.173, -10.36, 20.251], [-7.228, -5.78, 20.251], [-12.14, -4.471, 20.251], [-6.472, -8.397, 20.251], [-11.384, -7.088, 20.251], [-5.717, -11.015, 20.251], [-10.628, -9.706, 20.251], [-4.961, -13.632, 20.251], [-9.873, -12.324, 20.251], [-7.163, -4.331, 22.467], [-9.052, -13.493, 22.467], [-6.407, -6.949, 22.467], [-11.319, -5.64, 22.467], [-5.652, -9.566, 22.467], [-10.563, -8.258, 22.467], [-4.896, -12.184, 22.467], [-9.808, -10.875, 22.467], [-4.707, -4.986, 22.467], [-9.619, -3.677, 22.467], [-3.952, -7.603, 22.467], [-8.863, -6.294, 22.467], [-3.196, -10.221, 22.467], [-8.108, -8.912, 22.467], [-2.44, -12.838, 22.467], [-7.352, -11.53, 22.467]]}, "work_of_adhesion_is_capped": "The calculated work to part is larger than the metal's own work of cohesion, so the work of adhesion is the latter. The work to part is the interface's, and a margin of under about 0.1 J/m² doesn't settle which would break first.", "run_times": ["search of a film's placings with PET-MAD (172 atoms): 222 s on 16 vCPUs (AMD EPYC).", "r²SCAN+rVV10 relaxation of a slab, 5 runs (64 to 172 atoms): 83 to 2,215 s each on 16 vCPUs (AMD EPYC, Intel Xeon)."]}